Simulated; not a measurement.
{"material": "P4₂/mnm RuO₂(101) on I4/mcm Mo₅Si₃(110)", "family": "joints between two conductors", "design": {"substrate": "Mo5Si3", "film": "RuO2", "fit": 1}, "method": "One abrupt interface between two stoichiometric slabs in vacuum, at 0 K, with the film strained to the substrate. Indices are on the axes of each space group's standard setting. Each crystal was relaxed beforehand in r²SCAN+rVV10 in VASP. The learned potential PET-MAD ranked its faces and endings, and with D3 chose the arrangement, and but for magnetic metals and some other magnets set the film's thinning and inner displacements and each slab's far face, which DFT holds as they are. r²SCAN+rVV10 in our DFT code (PAW, 480 eV, dipole correction) relaxed up to 6 Å on each side of the interface, and the same atoms of each slab alone, for up to three pairs of endings. The values are those of the pair with the highest work of separation less the cost of its two cuts, which is the potential's less what the bare slabs gain in DFT.", "check_against_measurements": {"summary": "The works were compared with published values for 30 pairs. The 6 pairs of solid elements, whose values rest on estimated surface energies, were 0.27 J/m² off (root mean square), but the 24 of a metal on a carbide, nitride or boride, mostly measured as liquid drops and then raised by 28% (the median by which the solid metals' calculated surface energies exceed their liquids' measured surface tensions), were 1.3 J/m² too high on average, and their differences hardly beat predicting none (1.15 against 1.26 J/m²). The work functions of 41 faces, nearly all of elements, were 0.31 eV off, and 0.11 eV too low on average. Works between other compounds, and the distance, are unchecked. About a fifth of the library was added after this comparison: most of its magnets, ordered alloys and semimetals, every crystal of over 24 atoms, and those with Pr, Nd or a noble gas.", "properties": {"work of separation": {"bar": "missed, with an error in a change of 1.18 J/m², against a bar of 0.45 and 1.44 for predicting no change", "least_change_taken_as_resolved": "1.45 J/m²"}, "contact potential": {"bar": "missed, with an error in a change of 0.41 eV, against a bar of 0.30 and 0.82 for predicting no change", "least_change_taken_as_resolved": "0.45 eV"}}}, "warnings": ["Nothing tests how far the two crystals would react in time, or whether this interface could be grown. Other faces, endings or oxygen contents can give very different values."], "substrate": {"formula": "Mo5Si3", "space_group": "I4/mcm", "lattice_lengths_A": [9.634, 9.634, 4.892], "face": "(110)", "cells_in_the_ending": 1, "outer_planes_before_relaxing": "Mo₂Si, Mo₂ at 1.0 Å, Mo₂Si₂ at 2.4 Å", "on_the_relaxed_bare_face": "each element's outermost atom lies at a depth of 0.0 Å for Si and 0.2 Å for Mo", "bare_work_function_eV": 4.56}, "film": {"formula": "RuO2", "space_group": "P4_2/mnm", "lattice_lengths_A": [4.469, 4.469, 3.11], "face": "(101)", "cells_in_the_ending": 1, "outer_planes_before_relaxing": "O₂, Ru₂ at 0.8 Å, O₂ at 1.6 Å, O₂ at 2.6 Å", "on_the_relaxed_bare_face": "each element's outermost atom lies at a depth of 0.0 Å for O and 0.7 Å for Ru", "note": "The lattice lengths are the unstrained crystal's, and the bare levels the strained film's.", "bare_work_function_eV": 5.29}, "fit": "4 cells of RuO₂(101) on 3 of Mo₅Si₃(110), with [1-1-1] along [1-1-1], in 100.0 Å² and 216 atoms; the film is strained by +3.8% and −1.0% in the plane and −1.2% along its normal", "values": {"work_of_separation_J_per_m2": 3.43, "shortest_distance_across_A": 1.84, "contact_potential_eV": 0.74}, "standard_errors": {}, "definitions": {"work_of_separation_J_per_m2": "The energy to part the interface into two relaxed slabs, with the film still strained.", "shortest_distance_across_A": "The shortest distance between an atom of the substrate and one of the film.", "contact_potential_eV": "The film's work function less the substrate's, on the bare faces that join."}, "search": ["the learned potential PET-MAD, with D3's dispersion, relaxed 30 placings of 3 pairs of endings, and has a work of separation of 3.56 J/m² for this one", "Mo₅Si₃ ends, before relaxing and in one cell of its face, in Mo₂Si, Mo₂ at 1.0 Å, Mo₂Si₂ at 2.4 Å", "RuO₂ ends, before relaxing and in one cell of its face, in O₂, Ru₂ at 0.8 Å, O₂ at 1.6 Å, O₂ at 2.6 Å"], "other_endings": ["in the same DFT with Mo₅Si₃ ending in Si, Mo₂Si at 1.0 Å, Mo₂ at 2.0 Å (the cut goes through a plane of Si₂, and leaves it partly filled, with Si), which ranks 0.33 J/m² behind: contact potential +0.39 eV and work of separation 3.19 J/m², with a bare work function of 4.91 eV for Mo₅Si₃ and O–Si nearest across (its joined cell's furthest atom, of O, moved 0.57 Å)", "in the same DFT with Mo₅Si₃ ending in Si₂, Mo₂Si at 1.0 Å, Mo₂ at 2.0 Å, which ranks 0.85 J/m² behind: contact potential +0.41 eV and work of separation 2.56 J/m², with a bare work function of 4.89 eV for Mo₅Si₃ and O–Si nearest across (its joined cell's furthest atom, of O, moved 0.43 Å)"], "bonding": "shortest distance across 1.84 Å (O–Si, the film's atom first); contacts within 1.17 times their covalent radii and 0.7 Å of both atoms' shortest: O–Si 1.0 per nm² at 1.84 Å, O–Mo 15.0 per nm² at 1.86–2.24 Å, Ru–Si 4.0 per nm² at 2.33–2.63 Å, Ru–Mo 4.0 per nm² at 2.39–3.17 Å", "structure": {"cell_A": [[-2.446, 6.812, 0.0], [-12.23, -6.812, 0.0], [0.0, 0.0, 38.4]], "symbols": "Si Si Mo Mo Si Mo Mo Mo Mo Si Si Mo Mo Si Mo Mo Si Si Mo Mo Si Mo Mo Mo Mo Si Si Mo Mo Si Mo Mo Si Si Mo Mo Si Mo Mo Mo Mo Si Si Mo Mo Si Mo Mo Si Si Mo Mo Si Mo Mo Mo Mo Si Si Mo Mo Si Mo Mo Si Si Mo Mo Si Mo Mo Mo Mo Si Si Mo Mo Si Mo Mo Si Si Mo Mo Si Mo Mo Mo Mo Si Si Mo Mo Si Mo Mo O O Ru Ru O O O O Ru Ru O O O O Ru Ru O O O O Ru Ru O O O O Ru Ru O O O O Ru Ru O O O O Ru Ru O O O O Ru Ru O O O O Ru Ru O O O O Ru Ru O O O O Ru Ru O O O O Ru Ru O O O O Ru Ru O O O O Ru Ru O O O O Ru Ru O O O O Ru Ru O O O O Ru Ru O O O O Ru Ru O O O O Ru Ru O O O O Ru Ru O O", "substrate_atoms": 96, "positions_from_the_learned_potential_A": [[-1.23, 0.0, 6.55], [-3.67, 0.0, 6.56], [-4.89, -2.06, 7.58], [-7.34, 2.07, 7.59], [-4.89, 3.41, 7.57], [-4.89, 1.04, 8.56], [-2.45, -1.03, 8.56], [-6.12, 3.41, 9.96], [-6.12, -3.4, 9.96], [-4.89, -1.11, 9.95], [-7.34, 1.11, 9.94], [-2.44, -1.0, 11.31], [-4.89, 1.0, 11.31], [-4.89, 3.41, 12.22], [-7.34, 2.05, 12.34], [-4.89, -2.05, 12.34], [-3.67, 0.0, 13.35], [-1.22, 0.0, 13.35], [-4.9, 4.76, 14.33], [-4.89, 2.05, 14.3], [-7.34, 3.39, 14.42], [-7.35, 1.0, 15.37], [-4.89, -1.04, 15.37], [-6.09, -3.39, 16.7], [-6.14, 3.37, 16.69], [-2.5, -1.06, 16.69], [-4.86, 1.06, 16.61], [-4.91, -0.98, 18.22], [-7.36, 0.98, 18.18], [-7.33, 3.42, 19.21], [-4.85, 2.01, 18.87], [-4.91, 4.78, 18.95], [-11.01, 0.0, 6.55], [-13.46, 0.0, 6.56], [-2.45, 4.76, 7.58], [-2.44, 2.07, 7.59], [-12.23, -3.4, 7.57], [-12.23, -5.78, 8.56], [-12.23, -1.03, 8.56], [-1.22, 3.41, 9.96], [-3.67, 3.41, 9.96], [-2.44, 5.71, 9.95], [-2.45, 1.11, 9.94], [-12.23, -1.0, 11.31], [-12.23, -5.81, 11.31], [-12.23, -3.41, 12.22], [-2.45, 2.05, 12.34], [-2.45, 4.76, 12.34], [-13.45, 0.0, 13.35], [-11.01, 0.0, 13.35], [-12.22, -2.06, 14.35], [-12.21, -4.75, 14.35], [-2.38, 3.42, 14.44], [-2.42, 1.02, 15.38], [-2.44, 5.83, 15.4], [-3.69, 3.4, 16.61], [-1.24, 3.4, 16.78], [-12.24, -1.11, 16.73], [-12.21, -5.66, 16.75], [-2.51, 5.86, 18.05], [-2.49, 1.03, 18.23], [-2.65, 3.49, 18.95], [-11.94, -4.93, 19.15], [-12.55, -1.99, 19.13], [-6.12, 0.0, 6.55], [-8.57, 0.0, 6.56], [-9.79, -2.06, 7.58], [-9.78, -4.75, 7.59], [-7.34, -3.4, 7.57], [-9.79, 1.04, 8.56], [-7.34, -1.03, 8.56], [-8.56, -3.41, 9.96], [-11.01, -3.4, 9.96], [-9.78, -1.11, 9.95], [-12.23, 1.11, 9.94], [-7.34, -1.0, 11.31], [-9.78, 1.0, 11.31], [-7.34, -3.41, 12.22], [-9.78, -4.76, 12.34], [-9.78, -2.05, 12.34], [-8.56, 0.0, 13.35], [-6.12, 0.0, 13.35], [-7.35, -2.06, 14.33], [-9.79, 2.05, 14.34], [-9.81, -3.41, 14.48], [-12.22, 1.0, 15.41], [-9.8, -1.03, 15.41], [-10.99, -3.38, 16.84], [-8.54, -3.41, 16.75], [-7.4, -1.08, 16.69], [-9.76, 1.06, 16.71], [-9.86, -0.98, 18.35], [-12.17, 0.95, 18.15], [-9.65, -3.41, 19.08], [-9.6, 2.04, 19.01], [-7.29, -2.04, 19.02], [-2.73, 4.44, 31.85], [-13.69, 0.05, 31.81], [-13.42, -1.65, 31.12], [-11.98, -5.18, 31.13], [-1.26, 0.45, 30.41], [-5.08, 4.88, 30.46], [-11.34, -5.61, 29.38], [-1.94, 5.23, 29.36], [-9.6, -5.15, 28.67], [-0.48, -0.02, 28.65], [-4.23, 5.55, 27.9], [-1.43, 1.53, 27.91], [-14.39, -0.5, 26.88], [-10.43, -4.99, 26.86], [-12.66, -0.04, 26.14], [-3.49, 5.07, 26.14], [-12.76, -4.71, 25.39], [-2.0, -0.18, 25.41], [-2.72, 4.61, 24.38], [-13.48, 0.1, 24.33], [-13.21, -1.77, 23.6], [-12.01, -5.16, 23.6], [-1.1, 0.43, 22.83], [-5.09, 4.94, 22.98], [-11.27, -5.59, 21.8], [-14.03, -1.62, 21.8], [-1.68, 3.34, 21.09], [-0.28, -0.09, 21.02], [-4.14, 5.51, 20.53], [-1.44, 1.38, 20.11], [-8.85, 1.04, 31.85], [-7.57, 3.46, 31.81], [-7.31, 1.75, 31.12], [-5.87, -1.78, 31.13], [-7.38, -2.96, 30.41], [-11.19, 1.48, 30.46], [-5.22, -2.2, 29.38], [-8.05, 1.83, 29.36], [-3.48, -1.74, 28.67], [-6.59, -3.42, 28.65], [-10.35, 2.14, 27.9], [-7.54, -1.88, 27.91], [-8.28, 2.91, 26.88], [-4.32, -1.59, 26.86], [-6.55, 3.37, 26.14], [-9.6, 1.66, 26.14], [-6.67, -1.26, 25.39], [-8.15, -3.61, 25.44], [-8.86, 1.18, 24.35], [-7.38, 3.52, 24.36], [-7.14, 1.65, 23.61], [-5.93, -1.73, 23.65], [-7.21, -3.07, 23.04], [-11.26, 1.46, 22.94], [-5.22, -2.12, 21.87], [-7.81, 1.81, 21.75], [-7.78, -0.05, 21.0], [-6.42, -3.48, 21.2], [-10.11, 1.85, 20.82], [-7.7, -2.03, 20.85], [-4.57, -0.67, 31.85], [-3.29, 1.76, 31.81], [-3.03, 0.05, 31.12], [-4.03, 3.33, 31.13], [-5.54, 2.15, 30.41], [-6.91, -0.23, 30.46], [-3.39, 2.9, 29.38], [-3.77, 0.13, 29.36], [-1.65, 3.37, 28.67], [-4.76, 1.69, 28.65], [-6.07, 0.44, 27.9], [-5.71, 3.23, 27.91], [-4.0, 1.2, 26.88], [-2.48, 3.52, 26.86], [-2.27, 1.66, 26.14], [-5.32, -0.04, 26.14], [-4.82, 3.84, 25.41], [-6.31, 1.51, 25.41], [-4.57, -0.48, 24.37], [-3.09, 1.84, 24.35], [-2.81, -0.01, 23.64], [-4.09, 3.41, 23.64], [-5.45, 2.18, 22.92], [-6.88, -0.17, 22.83], [-3.4, 2.94, 21.85], [-3.66, 0.18, 21.87], [-3.52, -1.61, 21.19], [-4.63, 1.62, 21.22], [-5.93, 0.36, 19.69], [-5.85, 3.27, 20.32], [-10.68, -4.07, 31.85], [-9.41, -1.65, 31.81], [-9.14, -3.36, 31.12], [-10.15, -0.07, 31.13], [-11.66, -1.25, 30.41], [-13.02, -3.63, 30.46], [-9.5, -0.5, 29.38], [-9.89, -3.28, 29.36], [-7.76, -0.04, 28.67], [-10.87, -1.72, 28.65], [-12.18, -2.97, 27.9], [-11.82, -0.18, 27.91], [-10.11, -2.2, 26.88], [-8.6, 0.11, 26.86], [-8.38, -1.74, 26.14], [-11.44, -3.45, 26.14], [-10.93, 0.41, 25.37], [-12.4, -1.89, 25.39], [-10.69, -3.93, 24.39], [-9.22, -1.61, 24.33], [-8.96, -3.49, 23.66], [-10.21, -0.05, 23.57], [-11.52, -1.28, 22.77], [-13.01, -3.63, 22.97], [-9.46, -0.5, 21.77], [-9.79, -3.34, 21.9], [-9.6, -5.06, 20.98], [-10.67, -1.87, 21.02], [-12.03, -3.34, 20.5], [-11.45, -0.32, 19.71]], "relaxed_positions_A": [[-1.23, 0.0, 6.55], [-3.67, 0.0, 6.56], [-4.89, -2.06, 7.58], [-7.34, 2.07, 7.59], [-4.89, 3.41, 7.57], [-4.89, 1.04, 8.56], [-2.45, -1.03, 8.56], [-6.12, 3.41, 9.96], [-6.12, -3.4, 9.96], [-4.89, -1.11, 9.95], [-7.34, 1.11, 9.94], [-2.44, -1.0, 11.31], [-4.89, 1.0, 11.31], [-4.89, 3.41, 12.22], [-7.34, 2.05, 12.34], [-4.89, -2.05, 12.34], [-3.67, 0.0, 13.35], [-1.22, 0.0, 13.35], [-4.9, 4.77, 14.36], [-4.88, 2.05, 14.32], [-7.33, 3.39, 14.45], [-7.35, 1.0, 15.37], [-4.89, -1.04, 15.38], [-6.08, -3.4, 16.76], [-6.14, 3.38, 16.74], [-2.51, -1.06, 16.73], [-4.85, 1.07, 16.63], [-4.91, -0.96, 18.2], [-7.38, 0.95, 18.19], [-7.34, 3.41, 19.26], [-4.84, 1.99, 18.9], [-4.89, 4.75, 18.97], [-11.01, 0.0, 6.55], [-13.46, 0.0, 6.56], [-2.45, 4.76, 7.58], [-2.44, 2.07, 7.59], [-12.23, -3.4, 7.57], [-12.23, -5.78, 8.56], [-12.23, -1.03, 8.56], [-1.22, 3.41, 9.96], [-3.67, 3.41, 9.96], [-2.44, 5.71, 9.95], [-2.45, 1.11, 9.94], [-12.23, -1.0, 11.31], [-12.23, -5.81, 11.31], [-12.23, -3.41, 12.22], [-2.45, 2.05, 12.34], [-2.45, 4.76, 12.34], [-13.45, 0.0, 13.35], [-11.01, 0.0, 13.35], [-12.23, -2.05, 14.36], [-12.21, -4.76, 14.37], [-2.38, 3.41, 14.45], [-2.43, 1.01, 15.39], [-2.44, 5.82, 15.41], [-3.67, 3.4, 16.63], [-1.23, 3.4, 16.8], [-12.21, -1.12, 16.7], [-12.21, -5.64, 16.76], [-2.5, 5.86, 18.01], [-2.48, 1.06, 18.23], [-2.63, 3.51, 18.98], [-11.94, -4.9, 19.16], [-12.49, -2.0, 19.05], [-6.12, 0.0, 6.55], [-8.57, 0.0, 6.56], [-9.79, -2.06, 7.58], [-9.78, -4.75, 7.59], [-7.34, -3.4, 7.57], [-9.79, 1.04, 8.56], [-7.34, -1.03, 8.56], [-8.56, -3.41, 9.96], [-11.01, -3.4, 9.96], [-9.78, -1.11, 9.95], [-12.23, 1.11, 9.94], [-7.34, -1.0, 11.31], [-9.78, 1.0, 11.31], [-7.34, -3.41, 12.22], [-9.78, -4.76, 12.34], [-9.78, -2.05, 12.34], [-8.56, 0.0, 13.35], [-6.12, 0.0, 13.35], [-7.35, -2.05, 14.34], [-9.79, 2.06, 14.35], [-9.81, -3.41, 14.51], [-12.23, 1.01, 15.42], [-9.78, -1.02, 15.42], [-10.99, -3.38, 16.87], [-8.54, -3.4, 16.78], [-7.37, -1.1, 16.69], [-9.77, 1.08, 16.69], [-9.8, -0.9, 18.36], [-12.22, 0.91, 18.18], [-9.67, -3.37, 19.12], [-9.63, 2.04, 19.0], [-7.34, -2.01, 19.03], [-2.74, 4.46, 31.88], [-13.69, 0.07, 31.83], [-13.43, -1.64, 31.15], [-11.99, -5.17, 31.15], [-1.27, 0.46, 30.43], [-5.08, 4.9, 30.48], [-11.34, -5.6, 29.4], [-1.94, 5.25, 29.38], [-9.6, -5.13, 28.69], [-0.48, -0.0, 28.67], [-4.24, 5.56, 27.92], [-1.43, 1.54, 27.94], [-14.4, -0.49, 26.9], [-10.44, -4.98, 26.89], [-12.67, -0.03, 26.16], [-3.49, 5.08, 26.16], [-12.77, -4.69, 25.41], [-2.0, -0.18, 25.45], [-2.73, 4.62, 24.4], [-13.5, 0.12, 24.34], [-13.22, -1.75, 23.63], [-12.02, -5.14, 23.62], [-1.12, 0.45, 22.86], [-5.06, 4.96, 22.99], [-11.29, -5.56, 21.79], [-14.03, -1.6, 21.83], [-1.71, 3.38, 21.11], [-0.29, -0.08, 21.05], [-4.17, 5.57, 20.53], [-1.43, 1.4, 20.14], [-8.85, 1.05, 31.88], [-7.58, 3.47, 31.83], [-7.31, 1.77, 31.15], [-5.87, -1.76, 31.15], [-7.38, -2.94, 30.43], [-11.19, 1.49, 30.48], [-5.23, -2.19, 29.4], [-8.05, 1.84, 29.38], [-3.49, -1.73, 28.69], [-6.6, -3.41, 28.67], [-10.35, 2.15, 27.92], [-7.54, -1.86, 27.94], [-8.28, 2.92, 26.9], [-4.32, -1.58, 26.89], [-6.55, 3.38, 26.16], [-9.61, 1.68, 26.16], [-6.67, -1.26, 25.43], [-8.16, -3.6, 25.47], [-8.87, 1.18, 24.38], [-7.39, 3.52, 24.39], [-7.15, 1.64, 23.64], [-5.92, -1.74, 23.69], [-7.21, -3.08, 23.07], [-11.25, 1.47, 22.95], [-5.19, -2.15, 21.93], [-7.83, 1.77, 21.8], [-7.76, -0.06, 21.04], [-6.38, -3.49, 21.22], [-10.11, 1.87, 20.8], [-7.65, -2.02, 20.86], [-4.57, -0.65, 31.88], [-3.3, 1.77, 31.83], [-3.03, 0.06, 31.15], [-4.04, 3.35, 31.15], [-5.55, 2.16, 30.43], [-6.91, -0.21, 30.48], [-3.39, 2.92, 29.4], [-3.77, 0.14, 29.38], [-1.65, 3.38, 28.69], [-4.76, 1.7, 28.67], [-6.07, 0.45, 27.92], [-5.71, 3.24, 27.94], [-4.0, 1.22, 26.9], [-2.49, 3.53, 26.89], [-2.27, 1.68, 26.16], [-5.33, -0.03, 26.16], [-4.83, 3.85, 25.44], [-6.32, 1.51, 25.44], [-4.56, -0.48, 24.4], [-3.11, 1.85, 24.37], [-2.82, -0.01, 23.67], [-4.1, 3.41, 23.67], [-5.47, 2.2, 22.96], [-6.88, -0.19, 22.88], [-3.39, 2.95, 21.89], [-3.65, 0.18, 21.89], [-3.55, -1.62, 21.2], [-4.61, 1.62, 21.26], [-5.93, 0.36, 19.66], [-5.85, 3.24, 20.33], [-10.69, -4.06, 31.88], [-9.41, -1.64, 31.83], [-9.15, -3.34, 31.15], [-10.15, -0.06, 31.15], [-11.66, -1.24, 30.43], [-13.03, -3.62, 30.48], [-9.51, -0.49, 29.4], [-9.89, -3.27, 29.38], [-7.77, -0.02, 28.69], [-10.88, -1.71, 28.67], [-12.19, -2.95, 27.92], [-11.83, -0.16, 27.94], [-10.12, -2.19, 26.9], [-8.6, 0.13, 26.89], [-8.38, -1.73, 26.16], [-11.44, -3.43, 26.16], [-10.95, 0.42, 25.4], [-12.4, -1.89, 25.43], [-10.69, -3.92, 24.41], [-9.23, -1.59, 24.35], [-8.97, -3.47, 23.67], [-10.21, -0.04, 23.59], [-11.54, -1.27, 22.81], [-13.0, -3.62, 23.0], [-9.46, -0.49, 21.81], [-9.78, -3.32, 21.91], [-9.59, -5.04, 20.99], [-10.67, -1.84, 21.01], [-12.06, -3.28, 20.51], [-11.44, -0.26, 19.74]], "largest_force_eV_per_A": 0.07}, "run_times": ["structure search with the learned potential PET-MAD and D3 (216 atoms): 781 s on 16 vCPUs (AMD EPYC).", "r²SCAN+rVV10 relaxation of a slab in our DFT code, 7 runs (96 to 216 atoms): 82 to 868 s each on 16 vCPUs (AMD EPYC, Intel Xeon).", "r²SCAN+rVV10 single point of a slab in our DFT code, 3 runs (216 atoms): 269 to 635 s each on 60 vCPUs (Intel Xeon).", "r²SCAN+rVV10 single point of a slab in our DFT code, 4 runs (96 to 120 atoms): 82 to 118 s each on 16 vCPUs (AMD EPYC)."]}